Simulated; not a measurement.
{"formula": "InAl2SnS6", "space_group": "C2/c", "property": "orbital make-up of the electronic states", "method": {"name": "r²SCAN, with Löwdin's projections of the states", "program": "our DFT code", "known_error": "In our tests on 61 crystals, our DFT code and VASP agreed within 0.05 eV on a centre and 1 point on a share nine times in ten, but another choice of orbitals often changes a share by 10 to 60% of itself, and typically moves a centre by 0.1 eV, or by 0.3 for an early metal's d and 0.7 for a metal's p."}, "notes": ["Our DFT code projects the states on free atoms' orbitals, made orthogonal by Löwdin's method, and our own script averages over energy, so counts and shares are approximate.", "A shell's centre is the mean energy of the middle 80% of its filled states, over all its element's atoms, and its marks are the means around their 10% and 90% points. Its count includes its share of the bonds, so a formally empty shell has one too.", "Energies are from the Fermi level, and states are counted down to −17 eV. A shell may have gaps between its marks, so its centre is a mean and needn't be a level. Weight in a distant band can pull a mark far out, and the centre too.", "Densities of states are of both spins, and are converged to about 5%, except beside narrow peaks and in dips. Those at the Fermi level are averaged over about 0.1 eV, so beside a steep edge they take in its tail.", "The rest of the states lies in shells that aren't named, such as most elements' outer s, or in no orbital, as between the atoms.", "These states are calculated without spin–orbit coupling, which would split In 5p and Sn 5p."], "structure": {"cell": {"a": 12.193, "b": 11.488, "c": 6.459, "beta": 102.06}, "sites": [["In", "4e", 0, 0.2204, 0.25], ["Al", "8f", 0.1887, 0.0876, 0.8016], ["Sn", "4e", 0, 0.6012, 0.25], ["S", "8f", 0.1206, 0.4055, 0.1427], ["S", "8f", 0.1301, 0.2489, 0.6152], ["S", "8f", 0.1344, 0.0748, 0.1143]], "relaxed_in": "r²SCAN", "starting_structure": "a calculated one from the Alexandria database"}, "values": {"filled_shells": {"In 5s": {"electrons_per_atom": 0.9, "centre_eV": -7.3, "lower_mark_eV": -13.6, "upper_mark_eV": -4.1}, "In 5p": {"electrons_per_atom": 1.5, "centre_eV": null, "lower_mark_eV": null, "upper_mark_eV": -3.2}, "Al 3p": {"electrons_per_atom": 1.6, "centre_eV": null, "lower_mark_eV": null, "upper_mark_eV": -2.9}, "Sn 5s": {"electrons_per_atom": 1.5, "centre_eV": -6.67, "lower_mark_eV": -11.6, "upper_mark_eV": -0.2}, "Sn 5p": {"electrons_per_atom": 1.8, "centre_eV": null, "lower_mark_eV": null, "upper_mark_eV": -3.0}, "S 3p": {"electrons_per_atom": 4.7, "centre_eV": -3.65, "lower_mark_eV": -6.5, "upper_mark_eV": -1.8}}, "states_at_the_fermi_level_per_eV_per_atom": 0.2, "mean_states_per_eV_per_atom_in_ranges_from_the_fermi_level": {"−1.5 to 0 eV": 0.095, "−0.3 to 0 eV": 0.26, "0 to 0.3 eV": 0.22, "0 to 1.5 eV": 0.14}, "shares_at_the_fermi_level_percent": {"S 3p": 52, "Sn 5s": 31, "Al 3p": 5, "Sn 5p": 2, "In 5s": 1, "the rest": 8}, "states_at_the_fermi_level_per_eV_per_atom_of_its_element": {"In 5s": 0.023, "In 5p": 0.009, "Al 3p": 0.056, "Sn 5s": 0.64, "Sn 5p": 0.041, "S 3p": 0.18}}, "ground_state": {"method": "r²SCAN", "program": "our DFT code", "energy_above_hull_meV_per_atom": 77, "magnetic_order": "none"}, "notes_on_the_results": {"notes": ["Part of In 5p lies far down, among the s bands, which pull its lower mark down to −14.1 eV, and can pull its centre too, which comes out at −7.27 eV, so neither is given as a value.", "Part of Al 3p lies far down, among the s bands, which pull its lower mark down to −14.0 eV, and can pull its centre too, which comes out at −7.52 eV, so neither is given as a value.", "Part of Sn 5p lies far down, among the s bands, which pull its lower mark down to −13.9 eV, and can pull its centre too, which comes out at −6.06 eV, so neither is given as a value.", "Within 1.5 eV of the Fermi level the density of states, per eV and atom and averaged over about 0.1 eV, is highest (0.48) at the lower end of that range. Unaveraged, it is under 0.002, as in a gap or a very light band, from about −1.37 to −0.57 eV."]}, "run_times": {"this_property": ["Our DFT code, r²SCAN single point with density of states (20 atoms, 150 k-points, 704-point k-mesh for the density of states): 53 s on 16 vCPUs (AMD EPYC)."]}}